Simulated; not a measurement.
{"step": "Rh(MeCp)(chd)* → Rh(chd)* + (MeCp)*", "abbreviations": {"MeCp": "methylcyclopentadienyl, C6H7", "chd": "1,3-cyclohexadiene, C6H8"}, "face": "Rh(100)", "about": "Part of a network of reactions for the thermal atomic layer deposition of Rh on itself. The slab was cut from the crystal at rev-vdW-DF2's lattice (a = 3.811 Å), and is 7.6 Å thick, with its lowest 60% of atoms held. In rev-vdW-DF2 its surface energy is 14% above that of the lowest face that was tried, (111). In rev-vdW-DF2's tests of this slab with Cl, CO and an adatom, a finer k-mesh than the energies' moved an energy of adsorption by up to 0.01 eV (0.6%), a wider cell (where the site was the same) by 0.007 eV (0.4%), and more held layers by 0.02 eV (1.1%), where the percentages are of those energies' mean size.", "method": "Plane-wave PAW DFT in our DFT code. rev-vdW-DF2 made the structures and vibrations, from starts that learned potentials proposed, and r²SCAN+rVV10, optB88-vdW and RPBE are single points on those structures. optB88-vdW is close kin to rev-vdW-DF2, so their agreement shows little, and RPBE has no dispersion, so it binds large fragments too weakly. A star marks what is adsorbed. Each fragment is alone in its cell on a clean face, where a film that grows is crowded and rough. Energies are electronic, with no zero-point energy unless they say so. The slab is Rh125, with its lowest 75 atoms held, in a cell of 1.82 nm² by 27.5 Å, with a dipole correction. Its k-mesh is 2×2 shifted for structures and 3×3 shifted for energies, which are extrapolated from a Gaussian smearing of 0.2 eV. Each energy had a search for lower electronic states. rev-vdW-DF2's also tested for a magnet, and the other methods have spin only where it found one. Wavenumbers are with the slab held still, so by the reduced mass the stretch of a bond to one of its atoms is too low, by up to about half where that atom is much the lighter. Reactants and products are each at their lowest found, and apart, from runs that aren't among those timed here. For a metal complex that any cycle doses, a whole silane, H2, O2, O3 and N2O, that is only among the forms in which it lands from the gas. Free molecules and solids were relaxed in rev-vdW-DF2 too, in cells and meshes of their own, and each method has one cutoff for them and the slab. Atoms count as bonded within 1.22 times the sum of their covalent radii plus 0.1 Å, and hollows of different stacking aren't told apart.", "search": "The learned potential PET-MAD began 32 scans, and refined the lowest, which it also tried at 24 other places. Another learned potential climbed from 32 copies of the lowest tops. DFT tried 2 of the lowest paths, and a lower one may exist. Moves between sites and conformers are taken to be faster than the step. One calculator jumped between all these structures, which is the likely cause of any warning on its trajectory's energy.", "known_errors": ["Against 15 barriers of small molecules on Ru, Rh, Ir and NiAl, derived from measurements (three are those of functionals that match molecular beams, one of them RPBE), the mean absolute error was 0.41 eV (46% of the mean size) in rev-vdW-DF2, 0.50 (55%) in r²SCAN+rVV10, 0.35 (39%) in optB88-vdW and 0.16 (18%) in RPBE. On average rev-vdW-DF2 put the 7 from the gas 0.56 eV (77%) too low, the 5 splittings on the surface 0.29 eV (31%) too low and the 3 recombinations 0.28 eV (22%) too high. In rev-vdW-DF2, 29 differences between them of over 0.2 eV (0.87 on average) were 58% off, and 86% had the right sign. So rev-vdW-DF2 missed our pass mark (0.2 eV and 25%, with differences under 50% off and 85% right in sign). RPBE met it. Trends between faces are barely tested. No measured case had a halogen, a precursor or a large ligand, or was on Mo or a silicide.", "In all 26 whole reactions that were checked against tabulated enthalpies (of metal halides, carbonyls and RuO₄), all four methods put the way from the gaseous precursor to the film too far uphill, by a mean 1.6 to 1.9 eV a molecule (47% to 57% of the mean size). Their spread doesn't show this error, and how it's shared among the steps is unknown.", "A random 162 steps were searched again on PET-MAD alone, about three times as hard and from another seed. In rev-vdW-DF2 its top was over 0.1 eV lower (about 14% of a typical barrier) in 24, and that much higher in 11. Only 10 of the lower ones were converged saddles that lead to the products, and those were at most 0.5 eV lower.", "As a test of the program alone, VASP made r²SCAN+rVV10 single points on the same structures for 1099 steps of smaller fragments without spin. Its barriers differed from our DFT code's by a mean 0.004 eV (0.6% of their mean size), and by at most 0.03."], "outcome": "On the lowest proposed path DFT couldn't converge this step's saddle, so the barrier is only an estimate, which may be too high or too low. The top is no stationary point: DFT relaxed it with its reacting coordinates held where PET-MAD's path was highest, and with springs on any other bond within the adsorbate that was about to part. Its distances from the slab were held too, as a first relaxation slid away from that point or was otherwise unsound. ", "reaction_energy_eV": {"rev-vdW-DF2": -2.93, "r²SCAN+rVV10": -3.2, "optB88-vdW": -2.9, "RPBE": -1.94, "range": "1.26 eV, 46% of their mean size (0.30 eV without RPBE)", "signs": "agree"}, "in_rev-vdW-DF2": {"apart": {"Rh(MeCp)(chd)*": "C to 1 Rh (×5)", "Rh(chd)*": "Rh to 4 Rh; C to 1 Rh (×2)", "(MeCp)*": "C to 1 Rh (×4); C to 2 Rh"}, "at_the_top": {"bonds_to_the_slab_Å": {"C6–Rh(s)": [2.13], "C7–Rh(s)": [2.13], "C9–Rh(s)": [2.28], "C11–Rh(s)": [2.29], "C13–Rh(s)": [2.14]}, "own_bonds_Å": {"C2–C6": 1.51, "C6–C7": 1.49, "Rh1–C9": 2.18, "C7–C9": 1.48, "Rh1–C11": 2.15, "C9–C11": 1.48, "C6–C13": 1.49, "C11–C13": 1.48, "Rh1–C15": 2.13, "Rh1–C17": 2.14, "C15–C17": 1.42, "Rh1–C19": 2.11, "C17–C19": 1.44, "C19–C21": 1.51, "C21–C24": 1.54, "Rh1–C27": 2.11, "C15–C27": 1.44, "C24–C27": 1.51}, "bader_charge_e": 0.07, "bader_charges_e": {"Rh1": 0.42, "C2": 0.02, "C6": -0.06, "C7": -0.12, "C9": -0.22, "C11": -0.22, "C13": -0.12, "C15": -0.08, "C17": -0.08, "C19": -0.05, "C21": 0.05, "C24": 0.05, "C27": -0.05}, "work_function_eV": {"clean": 5.37, "with_it": 4.03}, "d_band_centre_of_the_bonded_atoms_when_clean_eV": -1.69, "largest_move_of_a_slab_atom_Å": 0.09}}, "notes": ["Rh(MeCp)(chd)* is taken as it lands from the gas, with no full bond from its Rh to the slab. A form with one may be much lower, and may be the one in which it lands on another face.", "Whatever has over nine atoms other than H is in a wider cell than the rest. Each energy is taken against its own cell's clean slab.", "In RPBE the reactant lies above the free molecule at this structure, so that method's rates here mean little."], "run_times": ["a search for a fragment's poses with the learned potential PET-MAD (153 atoms): 1,445 s on 16 vCPUs (Intel Xeon).", "a search for a step's saddles with the learned potential PET-MAD (153 atoms): 4,658 s on 16 vCPUs (Intel Xeon).", "rev-vdW-DF2 search for a saddle and its ends in our DFT code, with the learned potential PET-MAD choosing the steps (153 atoms): 8,161 s on 16 vCPUs (AMD EPYC).", "rev-vdW-DF2 relaxation of a slab in our DFT code (125 atoms): 209 s on 16 vCPUs (Intel Xeon).", "a run of our DFT code that needed more memory, 2 runs (125 to 153 atoms): 226 to 1,071 s each on 16 vCPUs (AMD EPYC, Intel Xeon).", "rev-vdW-DF2 single point on a slab in our DFT code, with a search for lower electronic states, 2 runs (125 to 153 atoms): 426 to 957 s each on 32 vCPUs (AMD EPYC, Intel Xeon).", "r²SCAN+rVV10 single point on a slab in our DFT code, with a search for lower electronic states, 2 runs (125 to 153 atoms): 551 to 1,691 s each on 16 vCPUs (Intel Xeon).", "optB88-vdW single point on a slab in our DFT code, with a search for lower electronic states, 2 runs (125 to 153 atoms): 189 to 224 s each on 16 vCPUs (AMD EPYC).", "RPBE single point on a slab in our DFT code, with a search for lower electronic states, 2 runs (125 to 153 atoms): 101 to 375 s each on 16 vCPUs (AMD EPYC, Intel Xeon).", "rev-vdW-DF2 single point on a slab in our DFT code, with a search for lower electronic states (125 atoms): 273 s on 16 vCPUs (Intel Xeon).", "searches for saddles and their ends with a learned potential, and not DFT (153 atoms): 33 s on one shared H100.", "rev-vdW-DF2 relaxation of a held top in our DFT code, with the learned potential PET-MAD choosing the steps (153 atoms): 313 s on 16 vCPUs (Intel Xeon).", "rev-vdW-DF2 force constants of an adsorbate by finite differences in our DFT code, 5 runs (153 atoms): 1,599 to 3,072 s each on 16 vCPUs (AMD EPYC, Intel Xeon)."]}